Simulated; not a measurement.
{"formula": "ZnGeN2", "space_group": "P2_1/c", "property": "dielectric response", "method": {"name": "r²SCAN perturbation theory, at 0 K", "program": "dft", "known_error": "In our tests against measurements, in r²SCAN, electronic permittivities of main-group and closed-shell compounds were typically 4% too high (65 crystals), and static ones under 20 were 4% off (85, mostly measured at room temperature)."}, "notes": ["The indices and the reflectance, at normal incidence, hold well below the gap and above the vibrations, and the polarisability is by Clausius and Mossotti's relation. A single permittivity is a mean over directions, and the single index and the reflectance follow from the mean electronic permittivity. The principal indices are listed lowest first, and the birefringence is their spread.", "Tensors have x along a and y in the plane of a and b, and a Born tensor is that of the atom at its site's listed position, with a row for each direction of the field. An element's sites are numbered in the structure's order.", "The listed frequencies are harmonic, at Γ and transverse, with each degenerate set given once. Stability away from Γ wasn't calculated.", "The remaining notes are on the crystal's structure and ground state.", "The gap in r²SCAN is typically 20 to 30% too narrow, by our tests."], "caution": "Some of these results are doubtful; see the notes after them.", "values": {"static_permittivity": 9.68, "electronic_permittivity": 5.36, "ionic_permittivity": 4.32, "refractive_index": 2.32, "principal_refractive_indices": [2.292, 2.318, 2.336], "birefringence": 0.044, "reflectance_below_the_gap": 0.157, "electronic_polarisability_Å3_per_formula_unit": 6.76, "static_permittivity_tensor": [[10.3, 0, 0.26], [0, 9.73, 0], [0.26, 0, 9.06]], "electronic_permittivity_tensor": [[5.26, 0, 0.03], [0, 5.37, 0], [0.03, 0, 5.45]], "born_charges_e": [{"site": "Zn", "mean": 2.06, "tensor": [[2.22, 0.08, -0.09], [0.02, 2.05, -0.02], [-0.07, -0.16, 1.89]]}, {"site": "Ge", "mean": 2.94, "tensor": [[2.64, -0.63, 0.16], [-0.69, 2.98, -0.09], [0.12, 0.12, 3.2]]}, {"site": "N1", "mean": -2.58, "tensor": [[-2.34, -0.34, -0.19], [-0.39, -2.47, 0.3], [-0.16, 0.21, -2.93]]}, {"site": "N2", "mean": -2.41, "tensor": [[-2.52, 0, 0.12], [0.08, -2.56, -0.23], [0.1, -0.12, -2.16]]}], "infrared_active_frequencies_cm-1": [125, 151, 167, 183, 195, 233, 260, 269, 322, 425, 432, 542, 566, 571, 594, 631, 633, 668, 700, 733, 765], "permittivity_that_each_adds": [0.07, 0.12, 0.04, 0.01, 0.14, 0.34, 0.14, 0.11, 0.01, 0.43, 0.24, 0.53, 0.55, 0.8, 0.01, 0.09, 0.12, 0.19, 0.09, 0.27, 0.02], "other_optical_frequencies_cm-1": [101, 116, 138, 163, 177, 198, 209, 222, 223, 291, 351, 354, 398, 415, 499, 554, 580, 589, 658, 682, 711, 772, 785, 787], "highest_polar_longitudinal_frequency_cm-1": 817}, "measured": ["Measured on ZnGeN2 (Pna21): highest zone-centre phonon 785.9 cm⁻¹ (single crystal, polarized micro-Raman).", "Measured on ZnGeN2 (alloy, P63mc): refractive index 2.35 (film, at 632.8 nm, rutile prism coupling)."], "structure": {"cell": {"a": 5.477, "b": 6.381, "c": 5.47, "beta": 91.22}, "sites": [["Zn", "4e", 0.1751, 0.1325, 0.4063], ["Ge", "4e", 0.3327, 0.6373, 0.4156], ["N", "4e", 0.2038, 0.6468, 0.101], ["N", "4e", 0.3206, 0.1218, 0.0766]], "relaxed_in": "r²SCAN", "starting_structure": "a calculated one from the Alexandria database"}, "ground_state": {"method": "r²SCAN", "program": "dft", "energy_above_hull_meV_per_atom": 81, "magnetic_order": "none"}, "notes_on_the_results": {"notes": ["The k-mesh may be coarse for the vibrations. It wasn't refined further, since a small error in their forces would change the static permittivity by under 4%.", "Of the 4.32 that the ions add to the mean permittivity, 0.80 comes from the vibration at 571 cm⁻¹ (kinetic energy 78% N and 22% Ge), 0.55 from that at 566 cm⁻¹ (85% N and 14% Ge) and 0.53 from that at 542 cm⁻¹ (89% N). The lowest vibration that adds 0.1 or more is at 151 cm⁻¹ (93% Zn), and adds 0.12. The polar vibrations' mean frequency, weighted by what each adds and taken over inverse squares, is 363 cm⁻¹. That leaves out those under 151 cm⁻¹, which together add only 0.07.", "The lowest optical vibration's kinetic energy is 66% Zn, 24% Ge and 10% N, and the highest one's 98% N.", "The structure's symmetry forbids piezoelectricity.", "The remaining notes are on the crystal's structure and ground state.", "The crystal lies 81 meV per atom above another structure of this formula, a measured one (COD 1528213) in space group Pna2_1."]}, "run_times": {"this_property": ["r²SCAN DFPT Γ-point phonons, permittivity and Born charges with their ground state (16 atoms, 90 k-points, further k-points of its own for the field's response): 99 s on 16 vCPUs (Intel Xeon)."]}}